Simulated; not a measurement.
{"compound": "Al(iPr-guan)(NMe2)2", "formula": "C13H32AlN5", "g_per_mol": 285.4, "ligands_with_charges_guessed_from_their_bond_lengths": {"iPr-guan": "CC(C)N=C(N(C)C)[N-]C(C)C, bound by 2 N", "NMe2": "C[N-]C, bound by 1 N"}, "crystal": "The start is a measured structure (at 203 K, Kenney et al., 2005, doi:10.1021/ic048433g; COD 4300826). As it's used here, it's in P2_1/c and is made of molecules, with 4 C13H32AlN5 in a primitive cell.", "method": "Plane-wave PAW DFT in VASP 6.6.1, at 520 eV, without spin–orbit coupling. rev-vdW-DF2 relaxed the crystal, with its cell and in its starting symmetry unless a mode at Γ proved clearly unstable, and the free molecule. r²SCAN-D4, r²SCAN+rVV10 and, in all but the dearest crystals, PBE0-D4 are single points on those structures. The compound is taken to stay this crystal and to evaporate whole: melting, other crystal forms, the loss of a ligand and decomposition weren't calculated, so a value doesn't show that it can be sublimed. Each molecule is in a cube that keeps it over 9 Å from its images, with a dipole correction. The crystal's k-mesh is 2×2×1 for its energies, in a primitive cell of 8.7×13.6×15.1 Å, and repeats over at least 10.5 Å for its relaxation. PBE0's exact exchange is cut off at 7 Å in both phases. No larger or smaller molecule was tried in the vapour. Its vibrations weren't calculated, so it has no vapour pressure, and the crystal's stability is untested.", "known_errors": ["In a check against measurements, rev-vdW-DF2 met our marks for enthalpies and temperatures, but missed our mark for changes between like compounds. They're mostly halides, carbonyls, cyclopentadienyls and β-diketonates, with no amide or alkoxide. Some vibrations, single points and gases' shapes were redone after its first scores.", "On 69 measured crystals the enthalpy's mean error was 13% in rev-vdW-DF2, 13% in r²SCAN-D4, 19% in r²SCAN+rVV10 and 11% in PBE0-D4, with biases of +8%, +3%, +17% and +3%. Part of that is the measurements', as two of one compound differ by 13% on average, in the 39 that have several. In rev-vdW-DF2 the change between 92 like pairs was off by 14 kJ/mol (81% of its mean size), with the right sign in 40 of the 53 changes of 10 kJ/mol or more.", "On 29, the kelvins at which a measured pressure is reached were off by 8%, 12%, 8% and 12%, in that order of methods, and the pressures by a mean 1.0, 1.6, 1.0 and 1.7 powers of ten. For the 16 metal-organics, hypothetical packings included, log10 of the calculated pressure over the measured one averaged +1.2, +1.9, +0.1 and +2.4, and 9 M(acac)3's entropies of sublimation were 12 to 20% too high, which r²SCAN+rVV10's high enthalpies offset.", "Hypothetical packings were off by 24% in 25 enthalpies and 15% in 6 temperatures, in rev-vdW-DF2. The worst temperature, ZrBr4's, was off by -44%.", "A second DFT program, our DFT code, repeated 44 early crystals' static energies on the same structures. It differed by a mean 1.5% in r²SCAN+rVV10, but was always lower in rev-vdW-DF2: by 4 to 7% for compounds with carbon, and by up to 18% for halides.", "In small crystals, 680 eV (six tested) or finer grids (five) moved the static energies by 0.6% at most. Another 3 Å on the least vacuum and the mesh's least repeat (eleven) moved them by up to 0.3%, or 2% in SbI3. A larger cell for the vibrations moved six crystals' entropies by up to 1.6%, and their lowest optical modes by up to 7%, but in 39 whose first cell had forces of over 0.04 eV/Å it moved the entropy by up to 6%, and in 17 of those a low mode by 10 to 58%. ", "For a random 30 early molecules of over 35 atoms, a longer search of the gas's shapes, from another seed, gained at most 0.6 kJ/mol (0.3% of the static energy). "], "spin": {"net_unpaired_electrons": "0", "about": "No other spin of the crystal's own molecule was calculated."}, "sublimation": [{"change": "Al(iPr-guan)(NMe2)2, crystal → Al(iPr-guan)(NMe2)2, gas", "static_energy_kJ_per_mol": {"rev-vdW-DF2": 113.1, "r²SCAN-D4": 101.6, "r²SCAN+rVV10": 116.7, "PBE0-D4": 93.8, "range": "22.9 kJ/mol, 22% of their mean size"}, "enthalpy_at_298_K_kJ_per_mol_guessed_as_2RT_less": {"rev-vdW-DF2": 108.1, "r²SCAN-D4": 96.6, "r²SCAN+rVV10": 111.8, "PBE0-D4": 88.9, "range": "22.9 kJ/mol, 23% of their mean size"}}], "parts_of_the_first_static_energy_kJ_per_mol": {"parting_the_rigid_molecules_in_rev-vdW-DF2": 118.8, "their_relaxing_in_the_gas_in_rev-vdW-DF2": -5.7, "the_D4_term_of_r²SCAN-D4": 65.3, "the_D4_term_of_PBE0-D4": 101.7}, "in_rev-vdW-DF2": {"mean_bonds_Å": {"measured": {"Al–N": 1.854}, "relaxed_crystal": {"Al–N": 1.875}, "gas": {"Al–N": 1.875}}, "crystal": {"density_g_per_cm3": 1.076, "short_contacts_between_molecules_Å": {"H···H": 2.27, "C···H": 2.85, "C···C": 3.49}, "space_group": "P2_1/c", "hall_symbol": "-P 2ybc", "cell_Å_and_degrees": [8.674, 15.057, 15.24, 90.0, 117.677, 90.0], "fractional_sites": "Al 0.2962 0.7562 0.0528; N 0.0361 0.8452 0.1701; N 0.4741 0.6771 0.1072; N 0.2572 0.7935 0.9309; N 0.0818 0.7445 0.0618; N 0.2961 0.8389 0.1498; C 0.8469 0.8475 0.1157; C 0.1138 0.8906 0.2652; C 0.4971 0.6027 0.0545; C 0.5694 0.6638 0.2132; C 0.0969 0.8351 0.8605; C 0.3931 0.8014 0.9015; C 0.0745 0.5881 0.1051; C 0.8333 0.6547 0.9494; C 0.2281 0.9950 0.0930; C 0.5343 0.9354 0.1744; C 0.9666 0.6716 0.0573; C 0.3560 0.9314 0.1713; C 0.1340 0.8110 0.1295; H 0.8034 0.8290 0.0382; H 0.8027 0.9159 0.1173; H 0.7851 0.8030 0.1480; H 0.2502 0.8705 0.3083; H 0.0444 0.8702 0.3069; H 0.1054 0.9638 0.2569; H 0.6370 0.5917 0.0753; H 0.4494 0.5388 0.0706; H 0.4270 0.6132 0.9737; H 0.7106 0.6528 0.2379; H 0.5226 0.6046 0.2378; H 0.5562 0.7219 0.2532; H 0.0452 0.8047 0.7854; H 0.1135 0.9074 0.8504; H 0.9960 0.8289 0.8849; H 0.3536 0.7731 0.8266; H 0.5115 0.7662 0.9544; H 0.4298 0.8719 0.8983; H 0.1691 0.6008 0.1830; H 0.1474 0.5672 0.0654; H 0.9897 0.5326 0.1030; H 0.7531 0.7141 0.9160; H 0.7461 0.5991 0.9431; H 0.9009 0.6380 0.9055; H 0.0999 0.9942 0.0913; H 0.2104 0.9751 0.0191; H 0.2772 0.0638 0.1073; H 0.6245 0.8873 0.2282; H 0.5915 0.0023 0.1952; H 0.5210 0.9195 0.1005; H 0.8965 0.6891 0.0996; H 0.3725 0.9518 0.2449"}, "gas": {"Al(iPr-guan)(NMe2)2": {"search": "The learned potential OrbMol-v2 relaxed 40 shaken starts, with any groups turned, and no other isomer tried. DFT relaxed the shape that it has in the crystal's start, and the potential's lowest. They ended within 0.3 kJ/mol.", "ligand_atoms_at_bonding_distance": "Al has 4 N", "dipole_D": 5.47, "structure_Å": "Al -0.140 -0.707 -0.720; N 0.372 1.880 1.914; N -1.774 -1.347 -1.154; N 1.226 -1.421 -1.665; N 0.090 1.191 -0.377; N 0.067 -0.396 1.186; C 1.065 3.125 1.636; C -0.110 1.693 3.271; C -2.148 -1.737 -2.498; C -2.900 -1.383 -0.246; C 2.478 -0.743 -1.920; C 1.250 -2.796 -2.119; C -1.966 2.579 -0.374; C -0.591 2.213 -2.460; C 2.311 -0.837 2.148; C 0.513 -2.607 2.058; C -0.555 2.382 -0.941; C 0.805 -1.117 2.230; C 0.184 0.931 0.948; H 1.650 3.024 0.714; H 1.760 3.342 2.465; H 0.372 3.982 1.536; H -0.872 0.904 3.286; H -0.577 2.630 3.618; H 0.700 1.431 3.977; H -2.550 -2.773 -2.535; H -2.940 -1.077 -2.920; H -1.280 -1.690 -3.174; H -3.347 -2.399 -0.180; H -3.721 -0.699 -0.561; H -2.589 -1.087 0.769; H 2.728 -0.727 -3.004; H 3.338 -1.235 -1.408; H 2.433 0.300 -1.570; H 0.292 -3.295 -1.904; H 2.056 -3.386 -1.625; H 1.432 -2.871 -3.214; H -1.947 2.707 0.720; H -2.588 1.699 -0.606; H -2.442 3.469 -0.813; H -1.206 1.337 -2.729; H 0.422 2.057 -2.860; H -1.027 3.101 -2.941; H 2.529 0.235 2.276; H 2.697 -1.151 1.164; H 2.854 -1.392 2.930; H -0.569 -2.801 2.102; H 1.008 -3.195 2.845; H 0.886 -2.957 1.080; H 0.040 3.289 -0.720; H 0.449 -0.820 3.234"}}}, "run_times": ["r²SCAN single point on a molecule, to choose its spin, in VASP (51 atoms): 77 s on 16 vCPUs (AMD EPYC).", "rev-vdW-DF2 relaxation of a crystal and its cell in VASP (204 atoms): 840 s on 32 vCPUs (Intel Xeon).", "single points on a crystal, up to r²SCAN+rVV10, in VASP (204 atoms): 554 s on 32 vCPUs (Intel Xeon).", "single points on a crystal, up to PBE0, in VASP (204 atoms): 3,002 s on 32 vCPUs (AMD EPYC).", "rev-vdW-DF2 single point on a molecule in its crystal's shape, in VASP (51 atoms): 144 s on 16 vCPUs (AMD EPYC).", "a search of a molecule's shapes, with the learned potential OrbMol-v2 (51 atoms): 224 s on 8 vCPUs (AMD EPYC).", "rev-vdW-DF2 relaxation of a molecule in VASP, 2 runs (51 atoms): 540 to 1,240 s each on 16 vCPUs (AMD EPYC).", "single points on a molecule, up to r²SCAN+rVV10, in VASP (51 atoms): 487 s on 16 vCPUs (AMD EPYC).", "single points on a molecule, up to PBE0, in VASP (51 atoms): 258 s on 16 vCPUs (Intel Xeon)."]}